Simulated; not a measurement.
{"material": "amorphous Ta₉₅Si₅ oxide", "nominal_atomic_percent": {"O": 71.22, "Si": 1.44, "Ta": 27.34}, "how_its_cells_were_made": "The learned potential PET-MAD-S 1.6 cooled 6 melts of about 100 atoms (starting temperature 4300 to 4500 K) at 94 to 99 K/ps, with its pressure corrected to DFT's, to 45% of their starting temperature, and then to 300 K in a few ps. VASP, in r²SCAN+rVV10 without spin, then relaxed each glass's atoms and volume at 0 K. Springs kept the hot anions from pairing. So fast a quench leaves more disorder than a real glass has, and the composition may really crystallise or unmix.", "cell": "Number 2 of 6. One cell's values scatter about the glass's.", "atoms_in_the_cell": {"O": 69, "Si": 2, "Ta": 26}, "structure": {"method": "A learned potential's quench, last relaxed in r²SCAN+rVV10 by our DFT code.", "cubic_cell_side_angstrom": 11.011, "positions_angstrom": {"O": [[7.43, 6.06, 2.79], [5.6, 8.47, 6.58], [0.02, 8.41, 9.54], [9.12, 10.28, 5.49], [5.11, 6.78, 9.63], [10.47, 0.03, 7.64], [10.98, 3.9, 2.55], [10.8, 5.46, 0.4], [0.28, 2.92, 4.96], [3.75, 2.23, 0.02], [8.41, 0.6, 8.8], [2.68, 3.02, 3.52], [10.87, 10.66, 1.94], [10.98, 0.66, 10.36], [7.23, 5.31, 5.34], [4.74, 2.3, 2.15], [8.5, 9.69, 2.77], [7.48, 2.32, 6.79], [7.97, 7.66, 5.0], [8.86, 4.47, 7.1], [5.22, 7.02, 4.05], [5.5, 3.34, 5.74], [10.07, 6.43, 2.8], [1.15, 7.36, 1.3], [2.32, 6.55, 9.25], [9.29, 1.34, 3.59], [2.39, 8.6, 5.11], [4.64, 9.58, 4.37], [2.49, 2.19, 6.39], [2.72, 9.81, 7.83], [6.93, 10.89, 0.52], [4.9, 1.81, 7.98], [6.94, 10.8, 6.84], [6.52, 2.45, 0.01], [4.79, 10.83, 1.93], [6.07, 5.18, 0.61], [4.61, 0.02, 10.04], [2.29, 4.63, 1.31], [6.65, 4.21, 8.82], [9.18, 3.12, 9.74], [0.71, 7.97, 7.0], [0.56, 0.33, 4.6], [8.68, 8.44, 10.96], [8.5, 4.05, 1.18], [9.26, 4.22, 4.38], [10.79, 8.72, 4.18], [2.53, 9.02, 10.3], [3.05, 0.52, 3.92], [1.22, 4.68, 6.81], [5.54, 5.8, 6.98], [1.01, 3.75, 9.61], [1.45, 1.64, 1.37], [3.52, 4.22, 8.4], [6.26, 8.12, 1.64], [5.66, 1.19, 4.49], [2.17, 1.51, 8.82], [3.98, 6.95, 1.33], [4.3, 11.0, 6.59], [10.38, 6.13, 5.52], [7.28, 3.06, 3.22], [10.79, 2.74, 7.59], [1.5, 6.22, 3.84], [10.51, 6.08, 8.63], [8.62, 8.49, 8.03], [9.85, 1.94, 1.19], [4.94, 4.73, 3.09], [2.78, 9.43, 2.4], [3.36, 7.53, 7.27], [8.51, 5.78, 10.04]], "Si": [[0.05, 0.91, 0.97], [3.88, 10.37, 3.19]], "Ta": [[5.89, 1.29, 6.35], [10.38, 4.67, 9.85], [6.99, 4.15, 6.97], [10.06, 1.44, 8.9], [10.04, 10.6, 3.77], [6.26, 7.03, 5.53], [5.58, 3.04, 3.76], [2.85, 2.89, 1.56], [4.11, 6.1, 8.38], [1.82, 1.78, 4.71], [3.88, 9.16, 6.13], [1.96, 3.33, 7.97], [5.3, 1.07, 0.54], [3.65, 0.48, 8.49], [7.59, 9.31, 1.23], [5.61, 6.26, 2.15], [8.72, 10.28, 7.28], [2.69, 8.24, 0.98], [8.78, 6.12, 4.1], [0.73, 5.6, 2.18], [9.39, 7.51, 9.45], [7.32, 4.15, 10.69], [10.49, 4.2, 6.08], [0.8, 7.55, 5.11], [1.74, 8.19, 8.62], [9.25, 3.03, 2.64]]}}, "density": {"method": "The volume that VASP's r²SCAN+rVV10 gave after the learned potential's quench.", "known_error": "It was 4% from the measured density (root mean square) in 45 oxide glasses and dense films.", "g_per_cm3": 7.29}, "thermal_conductivity": {"method": "Calculated by the harmonic theory of Allen and Feldman, in r²SCAN+rVV10 without spin, by our plane-wave PAW DFT code. That relaxed the cell's atoms again at its volume, to 0.003 eV/Å, and found its force constants by perturbation theory, at 500 eV and Γ. They were interpolated to 4×4×4 wavevectors, with the long-ranged forces of the Born charges. A mode's diffusivity sums its couplings to the others by the heat flux, and we gave that sum's delta function a Gaussian's standard deviation of 1.2 meV, which is four spacings of the lower half of the modes. The modes have Bose–Einstein statistics, and the structure is frozen at every temperature. Anharmonicity, the long free paths of sound waves, any electrons' heat and a film's interfaces are left out.", "known_error": "It usually reads low, and it failed its check on films. For about 55 bulk oxide glasses at room temperature, it gave a median 0.8 of the measured value, and 0.65 to 1.1 for eight in ten. About a quarter of those were measured as diffusivities, which we multiplied by our own heat capacities. For 19 oxide and nitride films the median was 0.8 too, but that range was 0.5 to 1.6, and it predicted the changes between one laboratory's films no better than assuming none. In–Zn and In–Ga–Zn oxides read 0.45 to 0.75, and no oxide of Hf or Zr could be checked. Other temperatures are nearly unchecked, and the cold values can be much lower still, as Si₃N₄'s was at 100 K.", "at_300_k_w_per_m_k": 0.631, "along_x_y_and_z_at_300_k_w_per_m_k": [0.646, 0.602, 0.644], "by_temperature_w_per_m_k": {"100 K": 0.347, "150 K": 0.456, "200 K": 0.532, "250 K": 0.589, "300 K": 0.631, "400 K": 0.687, "500 K": 0.72, "600 K": 0.741}}, "dielectric_response": {"method": "Perturbation theory in r²SCAN+rVV10 by our DFT code, on a shifted 2×2×2 mesh, with the ions' part from the harmonic modes at Γ. One soft mode can dominate that part in a cell.", "known_error": "These weren't themselves checked against measurements. In 356 oxide cells both constants were a median 2% above those of a method in VASP, whose static constant erred by about 25% against measured oxides. That one was 1.6 to 1.8 times too high for five of nine films with much La or Zr, and only 0.4 to 0.6 of the four highest measured constants, those of Nb₂O₅, SrTa₂O₆, LaLuO₃ and a bismuth borate.", "electronic_dielectric_constant": 4.16, "static_dielectric_constant": 15.8, "mean_born_charges_e": {"O": -2.4, "Si": 4.21, "Ta": 6.06}}, "run_times": ["r²SCAN+rVV10 relaxation, perturbation theory with a field and Allen–Feldman sums in our DFT code (97 atoms): 437 s on 16 vCPUs (AMD EPYC)."]}